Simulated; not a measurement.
{"formula": "MgSiN2", "space_group": "Pna2_1", "property": "phonon-limited carrier mobility", "of": {"carriers": "holes"}, "method": {"name": "Iterated Boltzmann equation with all phonons and electron–phonon matrix elements in PBEsol at the structure given, dipoles and quadrupoles included, on bands that our own script fitted to HSE06's, without spin–orbit coupling", "program": "ABINIT 10.8.3, and our DFT code for HSE06's bands", "known_error": "It leaves out defects, dopants and two-phonon scattering, and in our tests on ten mobilities it gave 0.7 to 3.2 times the measured value, and typically 1.7 times."}, "notes": ["The conductivity mass is the harmonic mean over three axes.", "Values without an axis are means over directions.", "The acoustic phonons' share is that of the resistivity's mean over directions, on the coarser mesh of wavevectors.", "The remaining notes are on the crystal's structure and ground state.", "The gap in r²SCAN is typically 20 to 30% too narrow, by our tests."], "caution": "The crystal's structure or ground state is in some doubt; see the notes after the results.", "values": {"drift_mobility_300K_cm2_per_V_s": 24, "drift_mobility_by_axis_300K_cm2_per_V_s": {"a": 18, "b": 24, "c": 31}, "weighted_mobility_300K_cm2_per_V_s": 120, "diffusion_coefficient_300K_cm2_per_s": 0.62, "momentum_relaxation_time_300K_fs": 23, "acoustic_branches_share_of_resistance_to_nearest_5_percent": 25, "conductivity_mass_300K_in_electron_masses": 1.7, "conductivity_mass_by_axis_300K_in_electron_masses": {"a": 3.0, "b": 2.0, "c": 1.0}, "density_of_states_mass_of_all_valleys_300K_in_electron_masses": 3.0, "effective_density_of_states_300K_1e19_per_cm3": 13, "modelled_seebeck_coefficient_at_1e18_per_cm3_300K_microvolt_per_K": 590, "modelled_highest_power_factor_300K_microwatt_per_cm_K2": 14, "electronic_permittivity": 3.9, "static_permittivity": 8.3, "highest_phonon_energy_meV": 129}, "structure": {"cell": {"a": 5.271, "b": 6.454, "c": 4.985}, "sites": [["Mg", "4a", 0.0846, 0.1228, 0], ["Si", "4a", 0.0701, 0.6255, 0.0124], ["N", "4a", 0.0484, 0.5953, 0.3594], ["N", "4a", 0.1094, 0.1557, 0.423]], "relaxed_in": "r²SCAN", "starting_structure": "a calculated one from the Materials Project"}, "measured": ["The measured static permittivity is 9.5, the lower end of a range up to 10, by dielectric measurements, on a dense polycrystal (Lences et al., 2005).", "A static permittivity can change greatly with temperature where a phonon is soft."], "ground_state": {"method": "r²SCAN", "program": "our DFT code", "energy_above_hull_meV_per_atom": 0, "magnetic_order": "none"}, "notes_on_the_results": {"notes": ["The holes lie in one valley at the zone-boundary point k = (0, 0.5, 0.5) in the cell's reciprocal vectors. The band's next maximum is 0.41 eV further from the gap, in two valleys near k = (0.4, 0, 0) in the cell's reciprocal vectors. The band nearest the gap holds 75% of the holes, and the next bands hold the rest. The valleys' places and number are PBEsol's.", "The permittivities are PBEsol's, with its gap widened by 1.44 eV, as much as HSE06 widens it between PBEsol's edges. 1/ε∞ − 1/ε₀, together with the polar phonons' energy, sets how strongly those of long wavelength scatter. At shorter wavelengths the scattering keeps more of PBEsol's own screening.", "The Seebeck coefficient and the power factor are from a model with these carriers alone, in which the conductivity is a power of the energy, fitted to the Boltzmann equation's solution. The power factor is the highest within the doping that the model covers, at about 10²⁰ per cm³. The model leaves out scattering by dopants, screening by their carriers, and phonon drag. In our tests on 19 samples of seven crystals, within the doping that it covers, it gave 0.3 to 1.4 times the measured Seebeck coefficients, and typically 0.8 times. It gave 1.2 to 6 times four measured power factors. Whether a crystal with so wide a gap can be doped that far isn't calculated. With a third as many wavevectors the power factor is 12% higher.", "With PBEsol's own bands (conductivity mass 1.7 mₑ) and electronic permittivity (4.4), the mobility would be about the same. With a third as many wavevectors for the carriers, the mobility is 9% higher, so a finer mesh would probably lower it further. That is for the mean. The coarser mesh gives 20 along a, 27 along b and 32 along c.", "The remaining notes are on the crystal's structure and ground state.", "Learned potentials relaxed some other structures of this formula and put them higher, and DFT didn't calculate them, so one may still be lower."]}, "run_times": {"this_property": ["ABINIT, PBEsol search for band valleys with its ground state (16 atoms): 11 min on 32 vCPUs (Intel Xeon).", "ABINIT, PBEsol DFPT electron–phonon coupling with its ground state and iterative Boltzmann mobilities (16 atoms, 36-point q-mesh, k-meshes up to 14×14×26 near the band edge): 9.0 h on 60 vCPUs (Intel Xeon)."]}}